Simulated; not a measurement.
{"formula": "CsNaBe2F6", "space_group": "C2/c", "property": "relaxed structure and formation energy", "method": {"name": "r²SCAN", "program": "dft", "known_error": "On oxides and halides in our tests, it missed measured formation enthalpies by 0.07 eV per atom and volumes by 1% on average. Its competing phases and elements may have used any of our builds. Put on one zero, their energies agreed within 0.13 meV per atom in nine of ten, but about one magnetic run in fifty ended in another state."}, "notes": ["A learned potential took the relaxation's first steps, and DFT finished it. No distortion of lower symmetry was looked for, except any that an order of spins or orbitals brings, so the crystal may be unstable against one.", "The hull is built from a list of measured and predicted phases of these elements, in the same method. Most of those were relaxed by a learned potential and then loosely by DFT, which in a few left the potential's cell as it was.", "A label such as F1 counts that element's sites, in the structure's order.", "The formation energy is relative to bcc Cs, bcc Na, hcp Be and F₂ molecules.", "Our list of phases has no other structure of this formula, so none was compared.", "The gap of a halide in r²SCAN is typically 25 to 35% too narrow, by our tests."], "values": {"formation_energy_eV_per_atom": -3.326, "energy_above_hull_meV_per_atom": 35, "cohesive_energy_eV_per_atom": 4.79, "band_gap_eV": 7.75, "gap_is_direct": true, "least_direct_gap_eV": 7.75, "density_g_per_cm3": 3.4, "volume_Å3_per_atom": 14.06, "magnetic_order": "none", "dimensions_of_bonding": 3, "is_polar": false, "nearest_neighbours_Å": {"Be–F": 1.51, "Na–F": 2.26, "Cs–F": 2.94}, "neighbours": {"Cs": "12 F (10 at 2.94 to 3.18 and 2 at 3.67 Å), 2 Na at 3.42 Å and 8 Be (4 at 3.66, 2 at 3.71 and 2 at 3.77 Å)", "Na": "6 F (2 at 2.26, 2 at 2.31 and 2 at 2.63 Å)", "Be": "4 F at 1.51 to 1.63 Å [BeF₄ tetrahedron, angles 106 to 120°]", "F1": "1 Be at 1.52 Å, 2 Na at 2.26 and 2.31 Å and 1 Cs at 2.94 Å", "F2": "1 Be at 1.51 Å, 1 Na at 2.63 Å and 3 Cs (1 at 2.98, 1 at 3.18 and 1 at 3.67 Å)", "F3": "2 Be at 1.62 and 1.63 Å (143° apart) and 2 Cs at 2.99 and 3.03 Å"}, "shortest_distances_of_other_pairs_Å": {"Be–Be": 3.09, "Na–Be": 3.35, "Na–Na": 3.38}, "lowest_mixture_of_other_formulas": [{"formula": "CsBe2F5", "space_group": "P4_132", "share_of_atoms": 0.4, "formation_energy_eV_per_atom": -3.444, "structure_is_from": "the Materials Project"}, {"formula": "Na2BeF4", "space_group": "Pnma", "share_of_atoms": 0.35, "formation_energy_eV_per_atom": -3.252, "structure_is_from": "the Materials Project"}, {"formula": "CsBeF3", "space_group": "Pnma", "share_of_atoms": 0.25, "formation_energy_eV_per_atom": -3.383, "structure_is_from": "the Materials Project"}], "energy_above_that_mixture_meV_per_atom": 35}, "structure": {"cell": {"a": 10.218, "b": 10.611, "c": 5.25, "beta": 99.01}, "sites": [["Cs", "4e", 0, 0.1934, 0.25], ["Na", "4e", 0, 0.6, 0.25], ["Be", "8f", 0.2252, 0.0764, 0.8121], ["F", "8f", 0.1245, 0.4323, 0.1387], ["F", "8f", 0.1593, 0.2039, 0.7759], ["F", "8f", 0.1747, 0.004, 0.0502]], "relaxed_in": "r²SCAN", "before_relaxation": {"source": "a calculated one from the Alexandria database", "space_group": "C2/c", "cell": {"a": 10.425, "b": 10.886, "c": 5.302, "beta": 99.18}, "sites": [["Cs", "4e", 0, 0.1908, 0.25], ["Na", "4e", 0, 0.5957, 0.25], ["Be", "8f", 0.2263, 0.0762, 0.8092], ["F", "8f", 0.1244, 0.429, 0.1409], ["F", "8f", 0.159, 0.2002, 0.7709], ["F", "8f", 0.1776, 0.005, 0.0493]]}}, "notes_on_the_results": {"notes": ["Through its 6 F, Na shares edges with 2 Na, and corners with 6 Be. Through its 4 F, Be shares corners with 3 Na and 2 Be (Be–F–Be 143°). That count leaves out Cs.", "No moments survive from a start with parallel spins.", "The band gap is direct, at Γ."]}, "run_times": {"relaxation_and_ground_state": ["The learned potential PET-MAD, first guess at the structure, which DFT may not use (20 atoms): 11 s on 4 vCPUs (Intel Xeon).", "r²SCAN single point (20 atoms, 36 k-points, spin-polarised): 19 s on 4 vCPUs (Intel Xeon).", "r²SCAN single point (20 atoms, 144 k-points): 13 s on 16 vCPUs (Intel Xeon).", "r²SCAN relaxation (20 atoms, 36 k-points, 5 steps): 6 s on 16 vCPUs (Intel Xeon).", "r²SCAN single point with band energies (20 atoms, 36 k-points, bands at 76 k-points): 10 s on 16 vCPUs (Intel Xeon).", "r²SCAN single point with band energies (20 atoms, 36 k-points, bands at 5 k-points): 16 s on 4 vCPUs (Intel Xeon).", "Together these used 11 vCPU-minutes."]}}